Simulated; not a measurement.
{"formula": "V2C", "space_group": "Pbcn", "property": "pair of antisites", "of": {"defect": "C and V on each other's sites", "ends_as": "another defect, in which an exchanged atom lies far from the site that it was given", "charge": 0}, "method": {"name": "r²SCAN supercell, relaxed in a fixed cell", "program": "dft", "known_error": "It wasn't checked against measurement; in seven tests a larger cell changed it by up to 0.34 eV, and may change it by more where the two atoms aren't neighbours or leave their sites."}, "notes": ["Two nearby atoms of unlike elements, from among C and V, were exchanged in a supercell of 96 atoms that repeats every 10.7 Å, and all atoms were relaxed in the fixed cell.", "The remaining notes are on the crystal's structure and ground state.", "A real form can lie above another if it is made at high pressure or temperature. DFT can also misrank two forms, as r²SCAN puts rutile above anatase, and hcp Co above bcc."], "caution": "Some of these results are doubtful; see the notes after them.", "structure": {"cell": {"a": 4.511, "b": 5.738, "c": 5.002}, "sites": [["V", "8d", 0.2427, 0.1169, 0.0758], ["C", "4c", 0, 0.3746, 0.25]], "relaxed_in": "r²SCAN", "starting_structure": "a measured one from the Crystallography Open Database"}, "values": {"energy_to_exchange_two_nearby_atoms_eV": 7.77}, "ground_state": {"method": "r²SCAN", "program": "dft", "energy_above_hull_meV_per_atom": 9, "magnetic_order": "none"}, "notes_on_the_results": {"notes": ["The cheapest pair that stays exchanged is C–V (3.44 Å), whose exchange takes 7.77 eV.", "The exchanged V ends 1.7 Å and the exchanged C ends 1.2 Å from the site that it was given, so the energy is that of what the swap turns into, and not of a plain pair of antisites. The distances that shorten by 0.4 Å or more, to under 3.6 Å, are 2 V–V from 2.85 to 2.40 Å, 2 V–V from 3.77 to 2.51 Å, 1 C–V from 2.68 to 1.97 Å, 2 C–V from 2.83 to 2.02 Å, 1 C–V from 3.44 to 2.13 Å, 1 C–V from 2.84 to 2.13 Å and 19 more, which may include new bonds. Besides, 2 V and 1 C move by 1.2 to 1.7 Å.", "A learned potential (PET-OMat) gave DFT its first guess, and looked for other minima only for other pairs. C–V (2.00 Å), C–V (2.04 Å), C–V (3.57 Å) and C–V (3.52 Å) don't count, since on relaxing one of the two atoms goes back to its own site, or to another site of its element, or a like atom takes the site that it left. Further pairs were relaxed only with that potential, which puts C–V (3.82 Å) and C–V (3.73 Å) higher, though it can misrank them. The relaxation kept any symmetry that the pair has, which may be all that stops its atoms from going back.", "The remaining notes are on the crystal's structure and ground state.", "The crystal lies 9 meV per atom above another structure of this formula, one built by analogy with a form of Nb₂C, in space group Pnma."]}, "run_times": {"this_property": ["The learned potential PET-OMat, relaxations of a supercell with an antisite pair, 2 runs (96 atoms): 35 s (2 defect positions) and 3.7 min (5 defect positions) on 16 vCPUs.", "r²SCAN relaxation in a fixed cell, 6 runs (96 atoms, 16 k-points): from 2.5 min (5 steps) to 6.4 min (17 steps) on 16 vCPUs (AMD EPYC), summing to 28 min.", "r²SCAN single point, 11 runs: from 16 s (12 atoms, 1,512 k-points) to 11 min (96 atoms, 189 k-points) on 16 vCPUs (AMD EPYC), summing to 55 min.", "r²SCAN single point (12 atoms, 128 k-points): 12 s on 4 vCPUs (AMD EPYC).", "Together these used 23 vCPU-hours.", "Its runs, timed or not, include those on the perfect crystal."]}}